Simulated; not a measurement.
{"formula": "Al2GeSe", "space_group": "I-42d", "property": "point defect", "of": {"defect": "Se vacancy"}, "method": {"name": "HSE06 supercell at one k-point, with the atoms held where r²SCAN left them after a search in PBEsol, and corrected for its size", "program": "VASP 6.6.1, with our DFT code for the band gap and the permittivities, and pydefect 0.10.1 for the correction", "known_error": "Seven anion vacancies' levels were 0.5 eV from measured ones on average."}, "notes": ["Charges from +2 to −2 were calculated, in a supercell of 48 atoms whose images lie 10.7 Å apart. There, at one mean-value k-point, away from Γ, VASP relaxed 13 defect structures with PBEsol, and then, with r²SCAN, the best at each charge that the defect held. A relaxation stops, often at its first step in the second functional, once it is predicted to gain under 4 meV more in the first or 8 meV in the second, and that gain is counted. One that runs out of steps may have up to 50 meV left. The size correction (after Kumagai and Oba) uses a static permittivity of 12.1 to 12.4 by axis.", "The remaining notes are on the crystal's structure and ground state.", "The gap in r²SCAN is typically 20 to 30% too narrow, by our tests."], "caution": "Some of these results are doubtful; see the notes after them.", "values": {"host_band_gap_eV": 1.81, "stable_charges": [2, 0, -2], "further_charges_may_be_stable": true, "transition_levels": [{"charges": "+2/0", "above_valence_band_eV": 0.65, "below_conduction_band_eV": 1.16}, {"charges": "0/-2", "above_valence_band_eV": 1.32, "below_conduction_band_eV": 0.49}]}, "structure": {"cell": {"a": 5.723, "c": 11.576}, "sites": [["Al", "8d", 0.2317, 0.25, 0.125], ["Ge", "4a", 0, 0, 0], ["Se", "4b", 0, 0, 0.5]], "relaxed_in": "r²SCAN", "starting_structure": "a calculated one from the Alexandria database"}, "ground_state": {"method": "r²SCAN", "program": "our DFT code", "energy_above_hull_meV_per_atom": 13, "magnetic_order": "none"}, "notes_on_the_results": {"notes": ["VASP then ran HSE06 on five of the defect's structures and on the perfect cell, with the atoms held. Those are the states that were stable in r²SCAN or might become so, and the hybrid hasn't tested any other charge. The valence-band top is the perfect cell's highest level, moved by r²SCAN's step from its k-point to the true top, and the gap of 1.8 eV is HSE06's by our DFT code.", "As the Fermi level rises through the gap, the defect's charge goes from +2 to 0, then −2. (+2/0) lies 0.65 eV above the valence-band top and 1.16 eV below the conduction-band bottom. It takes more than one electron at once (negative U), and there the charge +1 lies 0.18 eV higher. (0/−2) lies 1.32 eV above the valence-band top and 0.49 eV below the conduction-band bottom. It takes more than one electron at once, but there the charge −1 lies 0.08 eV higher, so near that a negative U isn't shown.", "Counting from the valence-band top, the study from r²SCAN's energies, in the same gap, has (+2/0) at 0.62 eV; (0/−2) at 1.35 eV.", "At a charge of +2, its 4 nearest Al (at first 2.55 Å away) move about 0.45 Å outwards. At a charge of 0, its 4 nearest Al (at first 2.55 Å away) move by up to 0.2 Å outwards and 0.5 Å inwards. At a charge of −2, its 4 nearest Al (at first 2.55 Å away) move about 0.5 Å inwards.", "The study in r²SCAN has these doubts, which the hybrid hasn't tested. With the Fermi level at the conduction-band bottom, Ge on Se's site and a distant vacancy of Ge together cost 0.8 eV less, so there this vacancy may turn into such a pair."]}, "run_times": {"this_property": ["Our DFT code, r²SCAN single point (8 atoms, 75 k-points): 6 s on 4 vCPUs (AMD EPYC).", "Our DFT code, HSE06 single point with band energies (8 atoms, 75 k-points, bands at 6 k-points): 67 s on 16 vCPUs (AMD EPYC).", "Our DFT code, r²SCAN single point with band energies (8 atoms, 5×5×5 k-mesh, bands at 4 k-points): 7 s on 4 vCPUs (AMD EPYC).", "Our DFT code, r²SCAN DFPT Γ-point phonons, permittivity and Born charges with their ground state (8 atoms, 75 k-points, further k-points of its own for the field's response): 32 s on 16 vCPUs (AMD EPYC).", "pydefect, finite-size charge corrections, 18 runs: 2 to 3 s each on 4 vCPUs (AMD EPYC), summing to 38 s.", "Its runs, timed or not, include those on the perfect crystal, and the semilocal search for the defect's structures."]}}